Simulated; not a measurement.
{"formula": "Sr4Mg3Zn2", "space_group": "C2/m", "property": "relaxed structure and formation energy", "method": {"name": "r²SCAN", "program": "dft", "known_error": "On alloys and other crystals with few anions or none in our tests, it missed measured formation enthalpies by 0.05 eV per atom and volumes by 1.5% on average. Its competing phases and elements may have used any of our builds. Put on one zero, their energies agreed within 0.13 meV per atom in nine of ten, but about one magnetic run in fifty ended in another state."}, "notes": ["A learned potential took the relaxation's first steps, and DFT finished it. No distortion of lower symmetry was looked for, except any that an order of spins or orbitals brings, so the crystal may be unstable against one.", "The hull is built from a list of measured and predicted phases of these elements, in the same method. Most of those were relaxed by a learned potential and then loosely by DFT, which in a few left the potential's cell as it was.", "The states at the Fermi level are averaged over about 0.1 eV.", "A label such as Sr1 counts that element's sites, in the structure's order.", "The formation energy is relative to fcc Sr (ferromagnetic in r²SCAN, unlike the real metal; the moments lower that metal by about 8 meV per Sr atom), hcp Mg and hcp Zn.", "Our list of phases has no other structure of this formula, so none was compared."], "structure": {"cell": {"a": 17.701, "b": 4.459, "c": 8.001, "beta": 107.97}, "sites": [["Sr", "4i", 0.2338, 0, 0.1961], ["Sr", "4i", 0.4218, 0, 0.6379], ["Mg", "2a", 0, 0, 0], ["Mg", "4i", 0.0921, 0, 0.7277], ["Zn", "4i", 0.3991, 0, 0.0448]], "relaxed_in": "r²SCAN", "before_relaxation": {"source": "a calculated one from the Alexandria database", "space_group": "C2/m", "cell": {"a": 17.731, "b": 4.447, "c": 8.077, "beta": 108.07}, "sites": [["Sr", "4i", 0.2343, 0, 0.1971], ["Sr", "4i", 0.4223, 0, 0.6386], ["Mg", "2a", 0, 0, 0], ["Mg", "4i", 0.0923, 0, 0.7258], ["Zn", "4i", 0.3989, 0, 0.0399]]}}, "values": {"formation_energy_eV_per_atom": -0.095, "energy_above_hull_meV_per_atom": 50, "cohesive_energy_eV_per_atom": 1.79, "band_gap_eV": 0.0, "states_at_fermi_level_per_eV_per_atom": 0.71, "unenhanced_sommerfeld_coefficient_mJ_per_K2_per_mol_of_atoms": 1.68, "density_g_per_cm3": 3.06, "volume_Å3_per_atom": 33.37, "magnetic_order": "none", "dimensions_of_bonding": 3, "is_polar": false, "nearest_neighbours_Å": {"Mg–Zn": 2.85, "Sr–Zn": 3.38}, "neighbours": {"Sr1": "3 Zn (2 at 3.38 and 1 at 3.50 Å), 4 Mg (2 at 3.70, 1 at 3.81 and 1 at 3.95 Å) and 5 Sr (2 at 4.03, 1 at 4.04 and 2 at 4.07 Å)", "Sr2": "2 Zn at 3.40 Å, 6 Mg (2 at 3.58, 2 at 3.63 and 2 at 3.64 Å) and 4 Sr (2 at 4.04 and 2 at 4.07 Å)", "Mg1": "4 Zn at 2.95 Å, 2 Mg at 3.10 Å and 6 Sr (4 at 3.58 and 2 at 3.95 Å)", "Mg2": "2 Zn at 2.85 Å, 1 Mg at 3.10 Å and 7 Sr at 3.63 to 3.81 Å", "Zn": "4 Mg (2 at 2.85 and 2 at 2.95 Å) and 5 Sr (2 at 3.38, 2 at 3.40 and 1 at 3.50 Å)"}, "shortest_distances_of_other_pairs_Å": {"Zn–Zn": 3.85}, "lowest_mixture_of_other_formulas": [{"formula": "SrMg2", "space_group": "P6_3/mmc", "share_of_atoms": 0.5, "formation_energy_eV_per_atom": -0.111, "structure_is_from": "the Materials Project"}, {"formula": "SrZn", "space_group": "Pnma", "share_of_atoms": 0.444, "formation_energy_eV_per_atom": -0.201, "structure_is_from": "the Materials Project"}, {"formula": "Sr", "share_of_atoms": 0.056}], "energy_above_that_mixture_meV_per_atom": 50}, "notes_on_the_results": {"notes": ["No lower state came from starting with parallel or opposed spins."]}, "run_times": {"relaxation_and_ground_state": ["The learned potential PET-MAD, first guess at the structure, which DFT may not use (9 atoms): 14 s on 4 vCPUs (AMD EPYC).", "r²SCAN single point, 3 runs (9 atoms): from 8 s (128 k-points, light settings) to 37 s (36 k-points, spin-polarised) on 4 vCPUs (AMD EPYC), summing to 54 s.", "r²SCAN single point, 8 runs: from 10 s (9 atoms, 360 k-points) to 37 s (9 atoms, 135 k-points, spin-polarised, light settings) on 16 vCPUs (AMD EPYC), summing to 2.5 min.", "r²SCAN relaxation, 2 runs (9 atoms, 5 steps): 13 s (135 k-points) and 21 s (360 k-points) on 16 vCPUs (AMD EPYC).", "r²SCAN single point with band energies (9 atoms, 160 k-points, bands at 225 k-points): 12 s on 16 vCPUs (AMD EPYC).", "Together these used 57 vCPU-minutes."]}}